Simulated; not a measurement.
{"series": "Metals through monolayer 1T-PtS₂ with two S vacancies, one in each face and as close as they can be", "what_changes": "the metal", "about": "These values are gathered from the members' own records, and the series may have further members that aren't given here. A pair of members is compared in the methods that have both. The methods disagree on it if two put it in opposite orders, each by more than any stated margin, and it's otherwise too close to tell if one is within that margin. Signs are counted likewise. A percentage is null where the mean size is within the margin. Agreement between methods doesn't show that they're right.", "quantities": [{"quantity": "the barrier for one neutral atom to pass through, from where it lands on the upper face (0 where it falls into the opening; a low one can hide a deep trap, as it leaves out the energy to get away), in eV", "methods_and_checks": ["Plane-wave PAW DFT in our DFT code, on a neutral, free-standing sheet. r²SCAN+rVV10 (in TaS₂ and NbS₂, rev-vdW-DF2) relaxed the minima and paths, which the learned potential PET-MAD-S 1.6 proposed, and the other functionals are single points at its structures. The barriers are unchecked, as we found no measured one for a metal's passage through a known opening. Against related measurements, mostly on supported sheets or bulk crystals, r²SCAN+rVV10 missed two of our marks. Taking a top under the free atom's energy plus 0.3 eV as passable, it gave 4 of 5 reported outcomes (3 of them inferred with DFT's help), but not the only one that was blocked, Au at bilayer silica. For K on graphene it gave a binding 46% (0.46 eV) stronger, and a height just over 7% lower, than those on graphite, against marks of 25% and 7%. It met our marks on 6 bond lengths in graphene's holes (1.2% off on average; 4 are EXAFS fits of N-doped carbon powders) and on adatoms' sites and magnetism (5 of 6 right, but not Co's site). The search can miss a lower path or minimum. A second one, with other random starts and twice the effort, moved 5 of 58 random cases' barriers by over 0.1 eV: one down by 0.4 eV (53%), and four up by 8 to 14%. Another learned potential led DFT to a barrier over 0.1 eV lower in 2 of 27 (by 4 to 5%), and to such a deeper minimum in 1 of 28 (by 7% of its binding). Cells about twice as large moved 10 barriers by 0.05 eV on average (1.5% of their mean, but 45% of the smallest), and their binding energies by up to 7%, though the cases that depend most on the k-mesh weren't among them. In 4 cases VASP, on the same structures, differed by up to 0.02 eV in the barrier (at most 8%) and up to 0.13 eV in the binding energy (29% of that one)."], "members": [{"member": "Li", "r²SCAN+rVV10": 1.53, "rev-vdW-DF2": 1.48, "RPBE": 1.44}, {"member": "Na", "r²SCAN+rVV10": 2.54, "HSE06+rVV10": 2.46, "rev-vdW-DF2": 2.5, "RPBE": 2.52}, {"member": "Al", "note": "A trap lies on the path, out of which the atom has to climb about 1.7 eV in r²SCAN+rVV10, more than the barrier from above. In r²SCAN+rVV10 the opening holds the atom 3.5 eV more tightly than the perfect sheet does, so getting away costs more than passing. ", "r²SCAN+rVV10": 0.58, "HSE06+rVV10": 0.56, "rev-vdW-DF2": 0.53, "RPBE": 0.51}, {"member": "K", "r²SCAN+rVV10": 3.74, "HSE06+rVV10": 3.58, "rev-vdW-DF2": 3.7, "RPBE": 3.93}, {"member": "Ca", "r²SCAN+rVV10": 2.33, "HSE06+rVV10": 2.41, "rev-vdW-DF2": 2.31, "RPBE": 2.29}, {"member": "Sc", "note": "From above the atom can stop at a height of 1.3 Å, but a way that never rises more than 0.1 eV above that leads on to a minimum that is 0.17 eV lower, in r²SCAN+rVV10 on the coarser k-mesh. So that minimum is taken as the landing. A trap lies on the path, out of which the atom has to climb about 1.3 eV in r²SCAN+rVV10, more than the barrier from above. In r²SCAN+rVV10 the opening holds the atom 2.3 eV more tightly than the perfect sheet does, so getting away costs more than passing. The finer k-mesh moved r²SCAN+rVV10's barrier from 0.54 to 0.47 eV, so it probably depends on the cell's size too. ", "r²SCAN+rVV10": 0.47, "HSE06+rVV10": 0.24, "rev-vdW-DF2": 0.69, "RPBE": 0.88}, {"member": "Ti", "note": "A trap lies on the path, out of which the atom has to climb about 2.3 eV in r²SCAN+rVV10, more than the barrier from above. The finer k-mesh moved r²SCAN+rVV10's barrier from 0.49 to 0.34 eV, so it probably depends on the cell's size too. ", "r²SCAN+rVV10": 0.34, "HSE06+rVV10": 0.39, "rev-vdW-DF2": 0.3, "RPBE": 0.26}, {"member": "V", "note": "A trap lies on the path, out of which the atom has to climb about 2.3 eV in r²SCAN+rVV10, more than the barrier from above. The finer k-mesh moved r²SCAN+rVV10's barrier from 0.70 to 0.53 eV, so it probably depends on the cell's size too. ", "r²SCAN+rVV10": 0.53, "HSE06+rVV10": 0.47, "rev-vdW-DF2": 0.51, "RPBE": 0.41}, {"member": "Cr", "note": "A trap lies on the path, out of which the atom has to climb about 1.6 eV in r²SCAN+rVV10, more than the barrier from above. The highest hop stays outside the sheet, on one face, so the crossing itself is easier than the barrier. In r²SCAN+rVV10 the opening holds the atom 1.7 eV more tightly than the perfect sheet does, so getting away costs more than passing. The finer k-mesh moved r²SCAN+rVV10's barrier from 0.51 to 0.36 eV, so it probably depends on the cell's size too. ", "r²SCAN+rVV10": 0.36, "HSE06+rVV10": 0.4, "rev-vdW-DF2": 0.34, "RPBE": 0.28}, {"member": "Mn", "note": "A trap lies on the path, out of which the atom has to climb about 1.3 eV in r²SCAN+rVV10, more than the barrier from above. ", "r²SCAN+rVV10": 0.83, "HSE06+rVV10": 1.03, "rev-vdW-DF2": 0.7, "RPBE": 0.77}, {"member": "Fe", "note": "A trap lies on the path, out of which the atom has to climb about 1.0 eV in r²SCAN+rVV10, more than the barrier from above. In r²SCAN+rVV10 the opening holds the atom 2.2 eV more tightly than the perfect sheet does, so getting away costs more than passing. ", "r²SCAN+rVV10": 0.74, "HSE06+rVV10": 0.86, "rev-vdW-DF2": 0.62, "RPBE": 0.57}, {"member": "Co", "note": "In r²SCAN+rVV10 the cell's moment is 1 μB at the upper landing and 3 at the top, so the barrier assumes that the spin changes freely on the way. ", "r²SCAN+rVV10": 0.68, "HSE06+rVV10": 0.45, "rev-vdW-DF2": 0.81, "RPBE": 0.59}, {"member": "Ni", "note": "In r²SCAN+rVV10 the cell's moment is 0 μB at the upper landing and 2 at the top, so the barrier assumes that the spin changes freely on the way. In r²SCAN+rVV10 the opening holds the atom 1.6 eV more tightly than the perfect sheet does, so getting away costs more than passing. ", "r²SCAN+rVV10": 1.04, "HSE06+rVV10": 0.67, "rev-vdW-DF2": 1.22, "RPBE": 1.08}, {"member": "Zn", "note": "A trap lies on the path, out of which the atom has to climb about 1.1 eV in r²SCAN+rVV10, more than the barrier from above. ", "r²SCAN+rVV10": 0.77, "HSE06+rVV10": 0.87, "rev-vdW-DF2": 1.01, "RPBE": 1.07}, {"member": "Ga", "note": "A trap lies on the path, out of which the atom has to climb about 1.2 eV in r²SCAN+rVV10, more than the barrier from above. In r²SCAN+rVV10 the opening holds the atom 1.9 eV more tightly than the perfect sheet does, so getting away costs more than passing. ", "r²SCAN+rVV10": 0.77, "HSE06+rVV10": 0.73, "rev-vdW-DF2": 1.14, "RPBE": 1.21}, {"member": "Sr", "r²SCAN+rVV10": 2.51, "HSE06+rVV10": 2.42, "rev-vdW-DF2": 2.52, "RPBE": 2.55}, {"member": "Y", "note": "From above the atom can stop at a height of 1.5 Å, but a way that never rises more than 0.1 eV above that leads on to a minimum that is 0.13 eV lower, in r²SCAN+rVV10 on the coarser k-mesh. So that minimum is taken as the landing. In r²SCAN+rVV10 the opening holds the atom 2.7 eV more tightly than the perfect sheet does, so getting away costs more than passing. ", "r²SCAN+rVV10": 1.55, "HSE06+rVV10": 1.45, "rev-vdW-DF2": 1.54, "RPBE": 1.54}, {"member": "Zr", "note": "A trap lies on the path, out of which the atom has to climb about 2.4 eV in r²SCAN+rVV10, more than the barrier from above. In r²SCAN+rVV10 the opening holds the atom 1.9 eV more tightly than the perfect sheet does, so getting away costs more than passing. The finer k-mesh moved r²SCAN+rVV10's barrier from 0.29 to 0.16 eV, so it probably depends on the cell's size too. ", "r²SCAN+rVV10": 0.16, "HSE06+rVV10": 0.19, "rev-vdW-DF2": 0.12, "RPBE": 0.09}, {"member": "Nb", "note": "A trap lies on the path, out of which the atom has to climb about 2.6 eV in r²SCAN+rVV10, more than the barrier from above. The finer k-mesh moved r²SCAN+rVV10's barrier from 0.36 to 0.26 eV, so it probably depends on the cell's size too. ", "r²SCAN+rVV10": 0.26, "HSE06+rVV10": 0.36, "rev-vdW-DF2": 0.06, "RPBE": 0.07}, {"member": "Mo", "note": "A trap lies on the path, out of which the atom has to climb about 1.7 eV in r²SCAN+rVV10, more than the barrier from above. A negative barrier means that those single points put the top's structure under the landing's, so that they show no barrier at that structure. ", "r²SCAN+rVV10": 0.01, "HSE06+rVV10": -0.01, "rev-vdW-DF2": 0.01, "RPBE": 0.02}, {"member": "Ru", "note": "A trap lies on the path, out of which the atom has to climb about 2.1 eV in r²SCAN+rVV10, more than the barrier from above. In r²SCAN+rVV10 the cell's moment is 2 μB at the upper landing and 4 at the top, so the barrier assumes that the spin changes freely on the way. In r²SCAN+rVV10 the opening holds the atom 1.8 eV more tightly than the perfect sheet does, so getting away costs more than passing. ", "r²SCAN+rVV10": 1.17, "HSE06+rVV10": 1.27, "rev-vdW-DF2": 0.84, "RPBE": 0.72}, {"member": "Rh", "HSE06+rVV10": 2.09, "RPBE": 1.79}, {"member": "Pd", "r²SCAN+rVV10": 2.33, "HSE06+rVV10": 2.56, "rev-vdW-DF2": 2.17, "RPBE": 2.24}, {"member": "Ag", "r²SCAN+rVV10": 1.85, "rev-vdW-DF2": 1.78, "RPBE": 1.77}, {"member": "Cd", "note": "In r²SCAN+rVV10 the cell's moment is 2 μB at the upper landing and 0 at the top, so the barrier assumes that the spin changes freely on the way. ", "r²SCAN+rVV10": 1.31, "HSE06+rVV10": 1.49, "rev-vdW-DF2": 1.19, "RPBE": 1.23}, {"member": "In", "r²SCAN+rVV10": 1.43, "HSE06+rVV10": 1.38, "rev-vdW-DF2": 1.71, "RPBE": 1.91}, {"member": "Sb", "note": "In r²SCAN+rVV10 the opening holds the atom 3.0 eV more tightly than the perfect sheet does, so getting away costs more than passing. The finer k-mesh moved r²SCAN+rVV10's binding energy from 3.64 to 3.91 eV, so it probably depends on the cell's size too. ", "r²SCAN+rVV10": 1.74, "HSE06+rVV10": 1.73, "rev-vdW-DF2": 1.73, "RPBE": 1.65}, {"member": "Cs", "r²SCAN+rVV10": 4.84, "HSE06+rVV10": 4.44, "rev-vdW-DF2": 4.87, "RPBE": 5.08}, {"member": "Hf", "note": "A trap lies on the path, out of which the atom has to climb about 2.2 eV in r²SCAN+rVV10, more than the barrier from above. A negative barrier means that those single points put the top's structure under the landing's, so that they show no barrier at that structure. In r²SCAN+rVV10 the opening holds the atom 2.7 eV more tightly than the perfect sheet does, so getting away costs more than passing. ", "r²SCAN+rVV10": 0.01, "HSE06+rVV10": 0.04, "rev-vdW-DF2": -0.06, "RPBE": -0.05}, {"member": "Ta", "note": "A trap lies on the path, out of which the atom has to climb about 3.0 eV in r²SCAN+rVV10, more than the barrier from above. ", "r²SCAN+rVV10": 0.2, "HSE06+rVV10": 0.24, "rev-vdW-DF2": 0.03, "RPBE": 0.02}, {"member": "W", "note": "A trap lies on the path, out of which the atom has to climb about 2.2 eV in r²SCAN+rVV10, more than the barrier from above. ", "r²SCAN+rVV10": 0.1, "HSE06+rVV10": 0.15, "rev-vdW-DF2": 0.1, "RPBE": 0.14}, {"member": "Re", "note": "A trap lies on the path, out of which the atom has to climb about 2.7 eV in r²SCAN+rVV10, more than the barrier from above. The finer k-mesh moved r²SCAN+rVV10's barrier from 0.91 to 0.79 eV, so it probably depends on the cell's size too. ", "r²SCAN+rVV10": 0.79, "HSE06+rVV10": 0.8, "rev-vdW-DF2": 0.54, "RPBE": 0.52}, {"member": "Ir", "note": "A trap lies on the path, out of which the atom has to climb about 2.6 eV in r²SCAN+rVV10, more than the barrier from above. In r²SCAN+rVV10 the opening holds the atom 2.0 eV more tightly than the perfect sheet does, so getting away costs more than passing. ", "r²SCAN+rVV10": 1.3, "HSE06+rVV10": 1.51, "rev-vdW-DF2": 0.95, "RPBE": 0.84}, {"member": "Pt", "r²SCAN+rVV10": 2.31, "HSE06+rVV10": 2.58, "rev-vdW-DF2": 2.19, "RPBE": 2.19}, {"member": "Pb", "note": "In r²SCAN+rVV10 the opening holds the atom 2.4 eV more tightly than the perfect sheet does, so getting away costs more than passing. ", "r²SCAN+rVV10": 2.01, "HSE06+rVV10": 1.82, "rev-vdW-DF2": 2.14, "RPBE": 2.28}, {"member": "Bi", "note": "In r²SCAN+rVV10 the opening holds the atom 2.9 eV more tightly than the perfect sheet does, so getting away costs more than passing. The finer k-mesh moved r²SCAN+rVV10's binding energy from 3.31 to 3.58 eV, so it probably depends on the cell's size too. ", "r²SCAN+rVV10": 2.17, "HSE06+rVV10": 2.06, "rev-vdW-DF2": 2.21, "RPBE": 2.22}]}, {"quantity": "the atom's binding energy in the deepest minimum that was found at the opening with the sheet's atoms in their places, from the free atom (positive where it binds), in eV", "methods_and_checks": ["Plane-wave PAW DFT in our DFT code, on a neutral, free-standing sheet. r²SCAN+rVV10 (in TaS₂ and NbS₂, rev-vdW-DF2) relaxed the minima and paths, which the learned potential PET-MAD-S 1.6 proposed, and the other functionals are single points at its structures. The barriers are unchecked, as we found no measured one for a metal's passage through a known opening. Against related measurements, mostly on supported sheets or bulk crystals, r²SCAN+rVV10 missed two of our marks. Taking a top under the free atom's energy plus 0.3 eV as passable, it gave 4 of 5 reported outcomes (3 of them inferred with DFT's help), but not the only one that was blocked, Au at bilayer silica. For K on graphene it gave a binding 46% (0.46 eV) stronger, and a height just over 7% lower, than those on graphite, against marks of 25% and 7%. It met our marks on 6 bond lengths in graphene's holes (1.2% off on average; 4 are EXAFS fits of N-doped carbon powders) and on adatoms' sites and magnetism (5 of 6 right, but not Co's site). The search can miss a lower path or minimum. A second one, with other random starts and twice the effort, moved 5 of 58 random cases' barriers by over 0.1 eV: one down by 0.4 eV (53%), and four up by 8 to 14%. Another learned potential led DFT to a barrier over 0.1 eV lower in 2 of 27 (by 4 to 5%), and to such a deeper minimum in 1 of 28 (by 7% of its binding). Cells about twice as large moved 10 barriers by 0.05 eV on average (1.5% of their mean, but 45% of the smallest), and their binding energies by up to 7%, though the cases that depend most on the k-mesh weren't among them. In 4 cases VASP, on the same structures, differed by up to 0.02 eV in the barrier (at most 8%) and up to 0.13 eV in the binding energy (29% of that one)."], "members": [{"member": "Li", "r²SCAN+rVV10": 3.21, "HSE06+rVV10": 3.32, "rev-vdW-DF2": 2.97}, {"member": "Na", "r²SCAN+rVV10": 2.92, "HSE06+rVV10": 2.99, "rev-vdW-DF2": 2.56, "RPBE": 2.29}, {"member": "Al", "note": "In r²SCAN+rVV10 a minimum with an atom of the sheet out of its place lies 0.11 eV deeper. ", "r²SCAN+rVV10": 5.36, "HSE06+rVV10": 5.45, "rev-vdW-DF2": 4.77, "RPBE": 4.34}, {"member": "K", "r²SCAN+rVV10": 3.4, "HSE06+rVV10": 3.45, "rev-vdW-DF2": 3.01, "RPBE": 2.65}, {"member": "Ca", "r²SCAN+rVV10": 5.3, "HSE06+rVV10": 5.11, "rev-vdW-DF2": 4.69, "RPBE": 4.1}, {"member": "Sc", "note": "In r²SCAN+rVV10 a minimum with an atom of the sheet out of its place lies 0.7 eV deeper. The finer k-mesh moved r²SCAN+rVV10's barrier from 0.54 to 0.47 eV, so it probably depends on the cell's size too. ", "r²SCAN+rVV10": 6.91, "HSE06+rVV10": 6.62, "rev-vdW-DF2": 6.61, "RPBE": 5.96}, {"member": "Ti", "note": "In r²SCAN+rVV10 a minimum with an atom of the sheet out of its place lies 1.84 eV deeper. The finer k-mesh moved r²SCAN+rVV10's barrier from 0.49 to 0.34 eV, so it probably depends on the cell's size too. ", "r²SCAN+rVV10": 6.28, "HSE06+rVV10": 6.0, "rev-vdW-DF2": 6.46, "RPBE": 5.67}, {"member": "V", "note": "In r²SCAN+rVV10 a minimum with an atom of the sheet out of its place lies 1.58 eV deeper. The finer k-mesh moved r²SCAN+rVV10's barrier from 0.70 to 0.53 eV, so it probably depends on the cell's size too. ", "r²SCAN+rVV10": 5.0, "HSE06+rVV10": 4.72, "rev-vdW-DF2": 4.98, "RPBE": 4.28}, {"member": "Cr", "note": "In r²SCAN+rVV10 a minimum with an atom of the sheet out of its place lies 0.92 eV deeper. The finer k-mesh moved r²SCAN+rVV10's barrier from 0.51 to 0.36 eV, so it probably depends on the cell's size too. ", "r²SCAN+rVV10": 3.65, "HSE06+rVV10": 3.05, "rev-vdW-DF2": 3.87, "RPBE": 3.12}, {"member": "Mn", "note": "In r²SCAN+rVV10 a minimum with an atom of the sheet out of its place lies 0.4 eV deeper. ", "r²SCAN+rVV10": 4.11, "HSE06+rVV10": 3.78, "rev-vdW-DF2": 3.83, "RPBE": 3.16}, {"member": "Fe", "note": "In r²SCAN+rVV10 a minimum with an atom of the sheet out of its place lies 0.29 eV deeper. ", "r²SCAN+rVV10": 4.59, "HSE06+rVV10": 4.06, "rev-vdW-DF2": 4.2, "RPBE": 3.45}, {"member": "Co", "note": "In r²SCAN+rVV10 a minimum with an atom of the sheet out of its place lies 0.16 eV deeper. ", "r²SCAN+rVV10": 4.22, "HSE06+rVV10": 3.73, "rev-vdW-DF2": 4.07, "RPBE": 3.24}, {"member": "Ni", "r²SCAN+rVV10": 4.56, "HSE06+rVV10": 3.95, "rev-vdW-DF2": 4.52, "RPBE": 3.67}, {"member": "Zn", "r²SCAN+rVV10": 2.07, "HSE06+rVV10": 1.97, "rev-vdW-DF2": 1.41, "RPBE": 0.94}, {"member": "Ga", "r²SCAN+rVV10": 3.67, "HSE06+rVV10": 3.8, "rev-vdW-DF2": 3.07, "RPBE": 2.33}, {"member": "Sr", "r²SCAN+rVV10": 5.33, "HSE06+rVV10": 5.21, "rev-vdW-DF2": 4.64, "RPBE": 4.04}, {"member": "Y", "note": "In r²SCAN+rVV10 a minimum with an atom of the sheet out of its place lies 0.28 eV deeper. ", "r²SCAN+rVV10": 7.52, "HSE06+rVV10": 7.54, "rev-vdW-DF2": 7.14, "RPBE": 6.4}, {"member": "Zr", "note": "In r²SCAN+rVV10 a minimum with an atom of the sheet out of its place lies 2.11 eV deeper. The finer k-mesh moved r²SCAN+rVV10's barrier from 0.29 to 0.16 eV, so it probably depends on the cell's size too. ", "r²SCAN+rVV10": 7.4, "HSE06+rVV10": 7.79, "rev-vdW-DF2": 7.37, "RPBE": 6.34}, {"member": "Nb", "note": "In r²SCAN+rVV10 a minimum with an atom of the sheet out of its place lies 1.5 eV deeper. In its deepest minimum the guest has taken the site of one Pt, which it has pushed 2.0 Å away. That minimum still counts, as that atom keeps at least half of its bonds. The finer k-mesh moved r²SCAN+rVV10's barrier from 0.36 to 0.26 eV, so it probably depends on the cell's size too. ", "r²SCAN+rVV10": 7.0, "HSE06+rVV10": 7.0, "rev-vdW-DF2": 7.46, "RPBE": 6.49}, {"member": "Mo", "note": "In r²SCAN+rVV10 a minimum with an atom of the sheet out of its place lies 1.48 eV deeper. In its deepest minimum the guest has taken the site of one Pt, which it has pushed 2.0 Å away. That minimum still counts, as that atom keeps at least half of its bonds. ", "r²SCAN+rVV10": 4.6, "HSE06+rVV10": 4.5, "rev-vdW-DF2": 5.08, "RPBE": 4.1}, {"member": "Ru", "note": "In r²SCAN+rVV10 a minimum with an atom of the sheet out of its place lies 0.81 eV deeper. ", "r²SCAN+rVV10": 4.98, "HSE06+rVV10": 4.75, "rev-vdW-DF2": 4.85, "RPBE": 3.79}, {"member": "Rh", "r²SCAN+rVV10": 4.87, "HSE06+rVV10": 4.62, "rev-vdW-DF2": 4.85, "RPBE": 3.77}, {"member": "Pd", "r²SCAN+rVV10": 4.69, "HSE06+rVV10": 4.21, "rev-vdW-DF2": 4.11, "RPBE": 3.15}, {"member": "Ag", "r²SCAN+rVV10": 3.14, "HSE06+rVV10": 3.12, "rev-vdW-DF2": 2.59, "RPBE": 1.78}, {"member": "Cd", "r²SCAN+rVV10": 1.5, "HSE06+rVV10": 1.61, "rev-vdW-DF2": 0.89, "RPBE": 0.24}, {"member": "In", "r²SCAN+rVV10": 3.17, "HSE06+rVV10": 3.31, "rev-vdW-DF2": 2.94, "RPBE": 2.27}, {"member": "Sb", "note": "The finer k-mesh moved r²SCAN+rVV10's binding energy from 3.64 to 3.91 eV, so it probably depends on the cell's size too. ", "r²SCAN+rVV10": 3.91, "HSE06+rVV10": 4.21, "rev-vdW-DF2": 3.78, "RPBE": 2.8}, {"member": "Cs", "r²SCAN+rVV10": 3.7, "HSE06+rVV10": 3.77, "rev-vdW-DF2": 3.28, "RPBE": 2.79}, {"member": "Hf", "note": "In r²SCAN+rVV10 a minimum with an atom of the sheet out of its place lies 1.73 eV deeper. In r²SCAN+rVV10 a minimum away from the opening lies 0.3 eV deeper. ", "r²SCAN+rVV10": 8.49, "HSE06+rVV10": 8.64, "rev-vdW-DF2": 8.0, "RPBE": 7.3}, {"member": "Ta", "note": "In r²SCAN+rVV10 a minimum with an atom of the sheet out of its place lies 1.57 eV deeper. In its deepest minimum the guest has taken the site of one Pt, which it has pushed 2.0 Å away. That minimum still counts, as that atom keeps at least half of its bonds. ", "r²SCAN+rVV10": 8.58, "HSE06+rVV10": 8.56, "rev-vdW-DF2": 8.44, "RPBE": 7.64}, {"member": "W", "note": "In r²SCAN+rVV10 a minimum with an atom of the sheet out of its place lies 1.7 eV deeper. In its deepest minimum the guest has taken the site of one Pt, which it has pushed 1.9 Å away. That minimum still counts, as that atom keeps at least half of its bonds. ", "r²SCAN+rVV10": 6.47, "HSE06+rVV10": 6.29, "rev-vdW-DF2": 6.93, "RPBE": 5.87}, {"member": "Re", "note": "In r²SCAN+rVV10 a minimum with an atom of the sheet out of its place lies 1.21 eV deeper. The finer k-mesh moved r²SCAN+rVV10's barrier from 0.91 to 0.79 eV, so it probably depends on the cell's size too. ", "r²SCAN+rVV10": 5.86, "HSE06+rVV10": 5.57, "rev-vdW-DF2": 5.71, "RPBE": 4.66}, {"member": "Ir", "note": "In r²SCAN+rVV10 a minimum with an atom of the sheet out of its place lies 1.25 eV deeper. ", "r²SCAN+rVV10": 5.59, "HSE06+rVV10": 5.53, "rev-vdW-DF2": 5.48, "RPBE": 4.29}, {"member": "Pt", "r²SCAN+rVV10": 5.92, "HSE06+rVV10": 5.72, "rev-vdW-DF2": 5.55, "RPBE": 4.44}, {"member": "Pb", "r²SCAN+rVV10": 4.01, "HSE06+rVV10": 4.21, "rev-vdW-DF2": 3.85}, {"member": "Bi", "note": "The finer k-mesh moved r²SCAN+rVV10's binding energy from 3.31 to 3.58 eV, so it probably depends on the cell's size too. ", "r²SCAN+rVV10": 3.58, "HSE06+rVV10": 3.97, "rev-vdW-DF2": 3.54, "RPBE": 2.52}]}]}